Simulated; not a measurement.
{"formula": "La12Cu5Ga", "space_group": "Immm", "property": "Bader charges", "method": {"name": "r²SCAN, with Bader's analysis of the density", "program": "our DFT code", "known_error": "In our tests on over 100 crystals, our DFT code's and VASP's mean charges of an element differed by 0.01 e in the median, and by about 0.3 e at most, in perchlorates, where our DFT code's match a calculation with all the electrons."}, "notes": ["Sites are numbered by element in the order of the structure's list, and are given only where an element's atoms differ by 0.05 e or more.", "A Bader charge is not an oxidation state: in a salt it's usually smaller, and in an alloy it also counts how the atoms share the space.", "Our own script averages the atoms' charges, and gives any maximum of the density on a bond between two like atoms of a non-metal or metalloid to those atoms.", "Electrons between the atoms, as in an electride, count as an atom's unless the density has a maximum there."], "values": {"mean_charges_e": {"La": 0.73, "Cu": -1.39, "Ga": -1.85}, "charges_of_unlike_sites_e": {"La1": 0.62, "La2": 0.8, "La3": 0.78, "Cu1": -1.56, "Cu2": -1.35, "Cu3": -1.35}, "mean_basin_volumes_Å3": {"La": 30.1, "Cu": 25.7, "Ga": 37.9}}, "structure": {"cell": {"a": 9.782, "b": 10.33, "c": 10.439}, "sites": [["La", "8l", 0, 0.1842, 0.2442], ["La", "8m", 0.3022, 0, 0.3322], ["La", "8n", 0.273, 0.1684, 0], ["Cu", "2a", 0, 0, 0], ["Cu", "4g", 0, 0.3483, 0], ["Cu", "4j", 0.5, 0, 0.1208], ["Ga", "2c", 0.5, 0.5, 0]], "relaxed_in": "r²SCAN", "starting_structure": "a calculated one from the Alexandria database"}, "ground_state": {"method": "r²SCAN", "program": "our DFT code", "energy_above_hull_meV_per_atom": 46, "magnetic_order": "none"}, "run_times": {"this_property": ["Our DFT code, r²SCAN single point with Bader charges (18 atoms, 192 k-points): 70 s on 16 vCPUs (Intel Xeon)."]}}